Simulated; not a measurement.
{"formula": "CaZrTi2O7", "space_group": "C2/c", "property": "refractive index and optical absorption", "method": {"name": "r²SCAN by independent particles, moved to HSE06's gap, without excitons, local fields, phonons or spin–orbit coupling", "program": "dft", "known_error": "In our tests on 54 crystals with direct gaps over 1.2 eV, it missed the refractive index measured below the gap by 3% on average, while Abbe numbers were about a quarter too high, and absorption near the edge was often only half the measured."}, "notes": ["The onsets share the error of HSE06's gap. In our tests on 35 oxides of early transition metals to which it gave over 4 eV, HSE06's gap was always wider than the measured one, mostly an edge of absorption, by 1.0 eV on average.", "Coordinates of k are in the reciprocal axes of the conventional cell.", "The remaining notes are on the crystal's structure and ground state.", "In a wide-gap oxide of Ti, V, Nb, Ta, Mo or W, the gap in r²SCAN is typically 0 to 15% below the measured edge of absorption, by our tests."], "caution": "The crystal's structure or ground state is in some doubt; see the notes after the results.", "values": {"refractive_index_at_long_wavelengths": 2.16, "electronic_permittivity": 4.65, "refractive_index_at_589_nm": 2.22, "refractive_index_at_589_nm_by_polarisation": {"at 7° from a": 2.16, "along b": 2.23, "nearly perpendicular to the ab plane": 2.27}, "birefringence_at_long_wavelengths": 0.104, "birefringence_at_589_nm": 0.112, "abbe_number": 27, "onset_of_direct_absorption_at_1_per_μm_eV": 4.69, "onset_above_band_gap_eV": 0.09, "onset_of_direct_absorption_at_10_per_μm_eV": 5.02, "direct_absorption_at_589_nm_per_μm": 0, "efficiency_of_an_ideal_solar_cell_0.5_μm_thick_by_direct_absorption_percent": 0.0}, "structure": {"cell": {"a": 12.428, "b": 7.298, "c": 11.396, "beta": 100.54}, "sites": [["Ca", "8f", 0.1281, 0.1255, 0.0081], ["Zr", "8f", 0.1239, 0.3786, 0.4756], ["Ti", "4e", 0, 0.0367, 0.25], ["Ti", "4e", 0, 0.622, 0.25], ["Ti", "8f", 0.2458, 0.3625, 0.2453], ["O", "8f", 0.0023, 0.3784, 0.5816], ["O", "8f", 0.0288, 0.1359, 0.3983], ["O", "8f", 0.1007, 0.1617, 0.7796], ["O", "8f", 0.1142, 0.4512, 0.2922], ["O", "8f", 0.1928, 0.1314, 0.2199], ["O", "8f", 0.2075, 0.4151, 0.0715], ["O", "8f", 0.209, 0.1706, 0.5823]], "relaxed_in": "r²SCAN", "starting_structure": "a calculated one from the Open Quantum Materials Database"}, "ground_state": {"method": "r²SCAN", "program": "dft", "energy_above_hull_meV_per_atom": 7, "magnetic_order": "none"}, "notes_on_the_results": {"notes": ["Every transition is moved up by 1.21 eV, which makes the least direct gap 4.65 eV, as in HSE06. The band gap in HSE06 is 4.60 eV, and without phonons nothing is absorbed between the two.", "The transition across r²SCAN's least direct gap, at the zone-boundary point k = (1, 0, 0), is weak: its Kane energy 2|p|²/m is 0.19 eV, as a mean over polarisations. That is summed over the 2 transitions within about 0.03 eV of the lowest. The first transition at that point whose mean Kane energy is 1 eV or more lies 0.74 eV higher.", "Some polarisation reaches 1 per μm at 4.66 eV, and at 4.86 eV all of them do, a spread of 0.21 eV. The first polarisation lies perpendicular to the bc plane and the last at 29° from c, 64° apart.", "Up to 12 eV, the mean ε₂, smoothed by 0.1 eV, has peaks of 6.9 at 5.8 eV and 5.5 at 8.5 eV.", "The remaining notes are on the crystal's structure and ground state.", "The crystal lies 7 meV per atom above another structure of this formula, one from the Materials Project in space group P-1."]}, "run_times": {"this_property": ["HSE06 single point with band energies (44 atoms, 15 k-points, bands at 6 k-points): 40 s on 16 vCPUs (AMD EPYC).", "r²SCAN single point with independent-particle optics (44 atoms, 32 k-points, 372 bands, k·p interpolation between the k-points): 2.5 min on 16 vCPUs (AMD EPYC).", "r²SCAN single point with independent-particle optics (44 atoms, 32 k-points, 1 k-point for the optics, 145 empty bands): 32 s on 16 vCPUs (AMD EPYC).", "Together these used 60 vCPU-minutes."]}}